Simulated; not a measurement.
{"material": "CuZn(110) on LaGaO₃(100) (orthorhombic perovskite structure)", "family": "metal films on oxides and halides", "design": {"metal": "CuZn(110)", "substrate": "LaGaO3(100)"}, "interface": "CuZn(110) on LaGaO₃(100) (orthorhombic perovskite structure)", "metal_structure": "caesium chloride", "model": "A clean film on a clean face, at 0 K. It is strained to a common cell with at least six of its atoms to a layer, and never to a smaller one or a multiple of that, even where the two lattices match, so it usually meets the face at many different sites. The work of adhesion is the work to part them, or twice the metal's surface energy if that is less. The contact angle follows from it by the Young–Dupré equation.", "method": "r²SCAN+rVV10 with PAW at 450 eV, in the DFT code. The learned potential PET-MAD searched for the face's reconstruction and the film's placing, and DFT relaxed the lowest that it found, with the ceramic's lower half held and the film's outer layers rigid. There is no dipole correction. Each material's crystal and surface energy, and an insulator's band edges, were calculated once beforehand, and aren't among this design's timed runs.", "check_against_measurements": {"summary": "The work of adhesion was compared with published wetting, mostly read at second hand (Harding 1970, Ogino 1973, Li 1992, Gladkikh 2015, and others). Nearly all is of liquid drops, whose works were divided by 0.78, the median ratio of the liquids' measured tensions to the calculated surface energies. On 46 pairs, changes were 0.73 J/m² off, against 0.84 for predicting none, but changes of substrate alone were no better than predicting none, and Fe, Co and Ni on silica came out about 1 J/m² too low. So the least change is supported only for a change of metal. A single contact angle, fitted to all pairs, does better, at 0.60. Pairs that reacted in the laboratory were left out, though some are allowed here, such as Ti on MgO. The angle was not scored, and the height and the barrier are unchecked. Three pairs that were found later, on Y₂O₃ and BaTiO₃, were missed by 0.4 to 0.6 J/m², and leave those figures nearly as they are. Only 16 of the listed crystals were compared, so the rest are unchecked, as are films of Sb, Bi and compounds.", "properties": {"work of adhesion": {"bar": "missed, with an error in a change of 0.73 J/m² where at most 0.45 was allowed, and 73% of signs right where 80% were needed", "least_change_taken_as_resolved": "0.8 J/m²"}}, "failed": {"a work of adhesion's change between two substrates": "an error in a change of 0.68 J/m², against a bar of 0.45 and 0.60 for predicting no change"}}, "known_limit": "The work to part is the strained film's, while the metal's surface energy is the unstrained one. The contact angle, the cap on the work of adhesion and any interface energy therefore mix the two, and may be biased where the strain changes the film's area by over 5%, as it does in this cell. The size of that bias wasn't calculated.", "warnings": ["The film is perfectly ordered, and none of its elements is let gather at a face. Its contact angle is only formal."], "work_of_adhesion_J_per_m2": 1.13, "work_to_part_J_per_m2": 1.13, "work_to_part_before_sides_relax_J_per_m2": 1.26, "work_to_part_by_PET_MAD_J_per_m2": 0.87, "given_back_as_sides_relax_J_per_m2": {"film": 0.04, "ceramic": 0.09}, "contact_angle_degrees": 108, "metal_surface_energy_J_per_m2": 1.61, "ceramic_surface_energy_mean_of_both_faces_J_per_m2": 1.59, "first_layer_above_highest_ceramic_atom_angstrom": 2.43, "first_layer_to_nearest_ceramic_atom": {"Cu–O": {"least_angstrom": 3.56, "mean_angstrom": 3.64, "film_atoms": 4, "film_atoms_near_the_least": 4, "near_means_within_angstrom": 0.35}, "Cu–La": {"least_angstrom": 3.39, "mean_angstrom": 4.06, "film_atoms": 4, "film_atoms_near_the_least": 1, "near_means_within_angstrom": 0.35}, "Cu–Ga": {"least_angstrom": 4.32, "mean_angstrom": 4.73, "film_atoms": 4, "film_atoms_near_the_least": 2, "near_means_within_angstrom": 0.35}, "Zn–O": {"least_angstrom": 1.98, "mean_angstrom": 2.71, "film_atoms": 4, "film_atoms_near_the_least": 2, "near_means_within_angstrom": 0.35}, "Zn–La": {"least_angstrom": 3.49, "mean_angstrom": 3.63, "film_atoms": 4, "film_atoms_near_the_least": 4, "near_means_within_angstrom": 0.35}, "Zn–Ga": {"least_angstrom": 3.4, "mean_angstrom": 3.51, "film_atoms": 4, "film_atoms_near_the_least": 4, "near_means_within_angstrom": 0.35}}, "in_the_top_angstrom_of_a_cell_of_the_bare_face": "3 O and 1 La", "area_angstrom2": 42.7, "film_principal_strains": [-0.0525, -0.0565], "angle_as_laid_between_film_shortest_in_plane_bond_and_face_shortest_repeat_degrees": 54.6, "k_mesh": [5, 3, 1], "electron_barrier_with_HSE06_edges_eV": 1.97, "ceramic_HSE06_gap_on_its_mesh_eV": 5.53, "barrier_range_over_the_middle_atoms_eV": 0.54, "barrier_definition": "The bulk's HSE06 conduction edge, lined up on the electrostatic potential at the slab's middle atoms, less the slab's r²SCAN+rVV10 Fermi level. The range is the span of those atoms' line-ups. That span is between single sites of a thin, relaxed slab, and isn't the mean's error. In 173 test designs the innermost atoms alone moved the mean by at most about 0.25 eV.", "bulk_HSE06_and_r2SCAN_edges_seconds_on_16_CPUs": 175, "crystals": ["LaGaO₃ is indexed in Pnma, with a = 5.481 Å, b = 7.755 Å, c = 5.508 Å, as DFT relaxed it. It started from the Crystallography Open Database's entry 1526869, which PET-MAD relaxed first.", "CuZn is indexed in Pm-3m, with a = 2.906 Å, as DFT relaxed it. It started from the Crystallography Open Database's entry 9008814, which PET-MAD relaxed first."], "structure_relaxed_by_PET_MAD": {"cell_angstrom": [[0.0, 5.508, 0.0], [-7.755, 0.0, 0.0], [0.0, 0.0, 30.358]], "elements": ["O", "O", "La", "O", "Ga", "Ga", "O", "La", "O", "O", "O", "O", "La", "O", "Ga", "Ga", "O", "La", "O", "O", "O", "O", "La", "O", "Ga", "Ga", "O", "La", "O", "O", "O", "O", "La", "O", "Ga", "Ga", "O", "La", "O", "O", "Zn", "Zn", "Zn", "Zn", "Cu", "Cu", "Cu", "Cu", "Zn", "Zn", "Zn", "Zn", "Cu", "Cu", "Cu", "Cu", "Zn", "Zn", "Zn", "Zn", "Cu", "Cu", "Cu", "Cu", "Zn", "Zn", "Zn", "Zn", "Cu", "Cu", "Cu", "Cu"], "positions_angstrom": [[-3.956, 1.738, 5.5], [-7.678, 1.739, 5.5], [-1.939, 2.637, 6.322], [-5.818, 5.125, 6.349], [-7.688, 0.156, 6.534], [-3.948, 0.156, 6.534], [-1.939, 0.157, 6.51], [-5.817, 2.717, 6.552], [-3.663, 3.988, 7.59], [-0.216, 3.988, 7.591], [-4.142, 1.181, 8.124], [-7.49, 1.181, 8.124], [-1.939, 5.438, 9.069], [-5.817, 3.125, 9.191], [-7.738, 2.772, 9.205], [-3.896, 2.772, 9.205], [-1.939, 2.422, 9.18], [-5.817, 0.006, 9.418], [-3.596, 4.251, 10.479], [-0.282, 4.251, 10.479], [-4.112, 1.526, 10.854], [-7.518, 1.526, 10.853], [-1.939, 2.748, 11.78], [-5.816, 5.145, 11.961], [0.006, -0.023, 12.043], [-3.882, -0.023, 12.043], [-1.938, 0.327, 12.136], [-5.816, 2.686, 12.172], [-3.618, 3.881, 13.128], [-0.258, 3.882, 13.128], [-4.156, 1.095, 13.768], [-7.472, 1.095, 13.769], [-1.934, 5.438, 14.64], [-5.813, 3.006, 14.694], [-0.055, 2.798, 14.672], [-3.817, 2.799, 14.674], [-1.936, 2.309, 14.757], [-5.814, 5.39, 15.17], [-3.724, 4.316, 15.817], [-0.147, 4.314, 15.817], [-7.796, 4.139, 17.77], [-11.572, 4.14, 17.77], [-7.703, 6.895, 18.014], [-11.664, 6.895, 18.013], [-9.684, 5.555, 18.644], [-5.806, 5.467, 18.591], [-9.684, 2.746, 18.606], [-5.806, 2.841, 18.587], [-9.682, 4.171, 20.756], [-5.806, 4.174, 20.77], [-9.684, 6.942, 20.763], [-5.804, 6.94, 20.727], [-7.742, 5.55, 20.276], [-11.624, 5.548, 20.276], [-7.743, 2.82, 20.186], [-11.623, 2.822, 20.186], [-7.738, 4.183, 22.803], [-11.616, 4.183, 22.803], [-7.738, 6.937, 22.803], [-11.616, 6.937, 22.803], [-9.677, 5.56, 22.803], [-5.799, 5.56, 22.803], [-9.677, 2.806, 22.803], [-5.799, 2.806, 22.803], [-9.677, 4.183, 24.858], [-5.799, 4.183, 24.858], [-9.677, 6.937, 24.858], [-5.799, 6.937, 24.858], [-7.738, 5.56, 24.858], [-11.616, 5.56, 24.858], [-7.738, 2.806, 24.858], [-11.616, 2.806, 24.858]]}, "structure_relaxed_by_DFT": {"cell_angstrom": [[0.0, 5.508, 0.0], [-7.755, 0.0, 0.0], [0.0, 0.0, 30.358]], "elements": ["O", "O", "La", "O", "Ga", "Ga", "O", "La", "O", "O", "O", "O", "La", "O", "Ga", "Ga", "O", "La", "O", "O", "O", "O", "La", "O", "Ga", "Ga", "O", "La", "O", "O", "O", "O", "La", "O", "Ga", "Ga", "O", "La", "O", "O", "Zn", "Zn", "Zn", "Zn", "Cu", "Cu", "Cu", "Cu", "Zn", "Zn", "Zn", "Zn", "Cu", "Cu", "Cu", "Cu", "Zn", "Zn", "Zn", "Zn", "Cu", "Cu", "Cu", "Cu", "Zn", "Zn", "Zn", "Zn", "Cu", "Cu", "Cu", "Cu"], "positions_angstrom": [[-3.956, 1.738, 5.5], [-7.678, 1.739, 5.5], [-1.939, 2.637, 6.322], [-5.818, 5.125, 6.349], [-7.688, 0.156, 6.534], [-3.948, 0.156, 6.534], [-1.939, 0.157, 6.51], [-5.817, 2.717, 6.552], [-3.663, 3.988, 7.59], [-0.216, 3.988, 7.591], [-4.142, 1.181, 8.124], [-7.49, 1.181, 8.124], [-1.939, 5.438, 9.069], [-5.817, 3.125, 9.191], [-7.738, 2.772, 9.205], [-3.896, 2.772, 9.205], [-1.939, 2.422, 9.18], [-5.817, 0.006, 9.418], [-3.596, 4.251, 10.479], [-0.282, 4.251, 10.479], [-4.12, 1.52, 10.834], [-7.513, 1.52, 10.834], [-1.938, 2.743, 11.796], [-5.816, 5.141, 11.945], [0.005, -0.02, 12.043], [-3.881, -0.02, 12.043], [-1.938, 0.336, 12.105], [-5.816, 2.69, 12.171], [-3.622, 3.885, 13.112], [-0.254, 3.885, 13.112], [-4.162, 1.101, 13.737], [-7.468, 1.101, 13.737], [-1.937, 5.436, 14.653], [-5.815, 2.996, 14.662], [-0.053, 2.788, 14.662], [-3.822, 2.788, 14.662], [-1.938, 2.31, 14.692], [-5.815, 5.383, 15.146], [-3.726, 4.306, 15.785], [-0.147, 4.306, 15.785], [-7.796, 4.183, 17.761], [-11.576, 4.184, 17.761], [-7.728, 6.926, 18.003], [-11.644, 6.927, 18.004], [-9.686, 5.578, 18.592], [-5.808, 5.508, 18.531], [-9.686, 2.786, 18.558], [-5.808, 2.861, 18.502], [-9.684, 4.184, 20.693], [-5.807, 4.184, 20.697], [-9.684, 6.952, 20.702], [-5.807, 6.952, 20.66], [-7.742, 5.55, 20.223], [-11.628, 5.549, 20.223], [-7.742, 2.842, 20.149], [-11.628, 2.842, 20.15], [-7.742, 4.188, 22.719], [-11.62, 4.188, 22.719], [-7.742, 6.942, 22.719], [-11.62, 6.942, 22.719], [-9.681, 5.565, 22.719], [-5.803, 5.565, 22.719], [-9.681, 2.811, 22.719], [-5.803, 2.811, 22.719], [-9.681, 4.188, 24.774], [-5.803, 4.188, 24.774], [-9.681, 6.942, 24.774], [-5.803, 6.942, 24.774], [-7.742, 5.565, 24.774], [-11.62, 5.565, 24.774], [-7.742, 2.811, 24.774], [-11.62, 2.811, 24.774]]}, "run_times": ["search of a film's placings with PET-MAD (72 atoms): 48 s on 16 vCPUs (AMD EPYC).", "r²SCAN+rVV10 relaxation of a slab, 5 runs (32 to 72 atoms): 26 to 298 s each on 16 vCPUs (AMD EPYC, Intel Xeon).", "r²SCAN+rVV10 levels of a slab (72 atoms): 71 s on 16 vCPUs (Intel Xeon)."]}